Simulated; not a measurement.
{"formula": "Sc7Mg2", "space_group": "P-31m", "property": "magnetic ground state among collinear orders", "method": {"name": "r²SCAN", "program": "dft", "known_error": "On metals with no moment on V to Ni or in an f shell in our tests, it told rightly whether a magnet has a net moment or is an antiferromagnet in 4 of 7, gave moments to 7 of 18 that have no magnetic order, and made weak magnets' moments several times too large. Its competing phases and elements may have used any of our builds. Put on one zero, their energies agreed within 0.13 meV per atom in nine of ten, but about one magnetic run in fifty ended in another state."}, "notes": ["The moments are spins alone, and a site's is that within a sphere whose radius is about 0.4 of its atom's shortest bond.", "A label such as Sc1 counts that element's sites, in the structure's order.", "r²SCAN can give a metal moments that are too large, or that the real one lacks, and can choose the wrong order."], "caution": "Some of these results are doubtful; see the notes after them.", "structure": {"cell": {"a": 5.653, "c": 8.027}, "sites": [["Sc", "1a", 0, 0, 0], ["Sc", "6k", 0.3313, 0, 0.338], ["Mg", "2c", "1/3", "2/3", 0]], "relaxed_in": "r²SCAN", "starting_structure": "a calculated one from the Alexandria database"}, "values": {"magnetic_order": "ferrimagnetic", "kind_of_order_is_decided_in_this_method": true, "net_moment_μB_per_formula_unit": 3.21, "magnetisation_T": 0.17, "site_moments_μB": {"Sc1": -0.21, "Sc2": 0.39}, "spin_polarisation_at_fermi_level_percent": -45, "list_of_orders": [{"order": "the ground state's order (spins opposed in all of the Sc1–Sc2 pairs at 3.30 Å)", "energy_meV_per_magnetic_atom": 0}, {"order": "another order (0.2 μB on only 1/7 of the Sc)", "energy_meV_per_magnetic_atom": 23}, {"order": "no moments", "energy_meV_per_magnetic_atom": 36}]}, "ground_state": {"method": "r²SCAN", "program": "dft", "energy_above_hull_meV_per_atom": 66}, "notes_on_the_results": {"notes": ["By their coarse meshes of k-points, the list's energies can be several meV off.", "The polarisation is averaged over about 0.1 eV, and is negative since it favours the minority spin.", "Spins are parallel out to 3.27 Å, and opposed in all of the Sc1–Sc2 pairs at 3.30 Å and in none of the Sc2–Sc2 pairs at 4.56 Å.", "This is the lowest state found from 16 collinear starts. The list's distances and energies, per Sc, are from rougher runs with fewer k-points, on the structure relaxed from parallel spins. Some spins of a parallel start turned over by themselves, so there is no relaxed parallel state to compare with."]}}